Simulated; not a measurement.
{"formula": "BaSn2O3", "space_group": "C2/c", "property": "dielectric response", "method": {"name": "r²SCAN perturbation theory, at 0 K", "program": "dft", "known_error": "In our tests against measurements, in r²SCAN, electronic permittivities of main-group and closed-shell compounds were typically 4% too high (65 crystals), and static ones under 20 were 4% off (85, mostly measured at room temperature)."}, "notes": ["In our tests on crystals that have gaps under 1.5 eV and no Pb or Bi, the electronic permittivity was up to 40% off.", "The indices and the reflectance, at normal incidence, hold well below the gap and above the vibrations, and the polarisability is by Clausius and Mossotti's relation. A single permittivity is a mean over directions, and the single index and the reflectance follow from the mean electronic permittivity. The principal indices are listed lowest first, and the birefringence is their spread.", "Tensors have x along a and y in the plane of a and b, and a Born tensor is that of the atom at its site's listed position, with a row for each direction of the field. An element's sites are numbered in the structure's order.", "The listed frequencies are harmonic, at Γ and transverse, with each degenerate set given once. Stability away from Γ wasn't calculated.", "The values leave out spin–orbit coupling.", "The remaining notes are on the crystal's structure and ground state.", "The gap in r²SCAN is typically 20 to 30% too narrow, by our tests."], "values": {"static_permittivity": 18.2, "electronic_permittivity": 5.4, "ionic_permittivity": 12.8, "refractive_index": 2.32, "principal_refractive_indices": [2.271, 2.29, 2.405], "birefringence": 0.134, "reflectance_below_the_gap": 0.158, "electronic_polarisability_Å3_per_formula_unit": 17.8, "static_permittivity_tensor": [[31.7, 0, 3.1], [0, 11.1, 0], [3.1, 0, 11.8]], "electronic_permittivity_tensor": [[5.55, 0, -0.3], [0, 5.24, 0], [-0.3, 0, 5.39]], "born_charges_e": [{"site": "Ba", "mean": 2.88, "tensor": [[2.46, 0, -0.04], [0, 3.09, 0], [-0.04, 0, 3.09]]}, {"site": "Sn", "mean": 2.24, "tensor": [[2.86, -0.6, 0.04], [-0.11, 1.67, 0.3], [-0.35, 0.44, 2.19]]}, {"site": "O1", "mean": -2.5, "tensor": [[-1.47, 0, 0.34], [0, -1.41, 0], [-0.3, 0, -4.63]]}, {"site": "O2", "mean": -2.43, "tensor": [[-3.35, 0.4, -0.19], [0.01, -2.51, 0.19], [0.52, -0.14, -1.42]]}], "infrared_active_frequencies_cm-1": [35, 57, 65, 107, 124, 143, 154, 264, 300, 336, 403, 408, 415, 439, 595], "permittivity_that_each_adds": [6.27, 1.41, 0.21, 0.52, 0.92, 0.24, 0.0, 0.17, 0.62, 0.05, 0.33, 0.51, 1.03, 0.09, 0.44], "other_optical_frequencies_cm-1": [48, 56, 77, 94, 96, 138, 153, 154, 211, 228, 228, 263, 281, 410, 414, 500, 536, 635], "highest_polar_longitudinal_frequency_cm-1": 673}, "structure": {"cell": {"a": 5.69, "b": 10.822, "c": 8.15, "beta": 90.79}, "sites": [["Ba", "4e", 0, 0.0126, 0.25], ["Sn", "8f", 0.0063, 0.3238, 0.5065], ["O", "4e", 0, 0.6283, 0.25], ["O", "8f", 0.1341, 0.1419, 0.5191]], "relaxed_in": "r²SCAN", "starting_structure": "a calculated one from the Open Quantum Materials Database"}, "ground_state": {"method": "r²SCAN", "program": "dft", "energy_above_hull_meV_per_atom": 83, "magnetic_order": "none"}, "notes_on_the_results": {"notes": ["Of the 12.8 that the ions add to the mean permittivity, 6.27 comes from the vibration at 35 cm⁻¹ (kinetic energy 57% O, 24% Ba and 19% Sn), 1.41 from that at 57 cm⁻¹ (57% Sn and 34% Ba) and 1.03 from that at 415 cm⁻¹ (89% O and 11% Sn). The polar vibrations' mean frequency, weighted by what each adds and taken over inverse squares, is 47 cm⁻¹.", "The lowest optical vibration's kinetic energy is 57% O, 24% Ba and 19% Sn, and the highest one's 94% O.", "The structure's symmetry forbids piezoelectricity.", "The remaining notes are on the crystal's structure and ground state.", "The crystal's relaxation began in space group P-1 with 12 atoms in the primitive cell, and ended within 0.03 Å of the higher symmetry of space group C2/c."]}, "run_times": {"this_property": ["r²SCAN DFPT Γ-point phonons, permittivity and Born charges with their ground state (12 atoms, 75 k-points, further k-points of its own for the field's response): 69 s on 16 vCPUs (AMD EPYC).", "r²SCAN DFPT Γ-point phonons with their ground state (12 atoms, 252 k-points): 1.8 min on 16 vCPUs (AMD EPYC).", "Together these used 46 vCPU-minutes."]}}